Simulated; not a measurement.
{"formula": "RbTaO3", "space_group": "C2/m", "property": "point defect", "of": {"defect": "Ba on Rb's site", "site": ["Rb", "4i", 0.3382, 0, 0.2608]}, "method": {"name": "HSE06 supercell at one k-point, with the atoms held where r²SCAN left them after a search in PBEsol, and corrected for its size", "program": "VASP 6.6.1, with our DFT code for the band gap and the permittivities, and pydefect 0.10.1 for the correction"}, "notes": ["Charges from +1 to −1 were calculated, in a supercell of 60 atoms whose images lie 9.6 Å apart. There, at one mean-value k-point, away from Γ, VASP relaxed eleven defect structures with PBEsol, and then, with r²SCAN, the best at each charge that the defect held. A relaxation stops, often at its first step in the second functional, once it is predicted to gain under 4 meV more in the first or 8 meV in the second, and that gain is counted. One that runs out of steps may have up to 50 meV left. The size correction (after Kumagai and Oba) uses a static permittivity of 8 to 22 by axis. Of two sites it is on the one that is lowest at a charge of +1, by 0.47 eV in PBEsol. Its other charges were started only there, and on another site its levels may differ.", "Only the nearest neighbours are listed, so longer bonds may be left out.", "In such a compound of Ta, HSE06's gap may be too wide as well as too narrow, and the levels' depths err with it.", "The remaining notes are on the crystal's structure and ground state.", "In a wide-gap oxide of Ti, V, Nb, Ta, Mo or W, the gap in r²SCAN is typically 0 to 15% below the measured edge of absorption, by our tests."], "caution": "Some of these results are doubtful; see the notes after them.", "structure": {"cell": {"a": 9.614, "b": 8.52, "c": 8.169, "beta": 95.06}, "sites": [["Rb", "4g", 0, 0.234, 0], ["Rb", "4i", 0.3382, 0, 0.2608], ["Ta", "4h", 0, 0.1894, 0.5], ["Ta", "4i", 0.2604, 0, 0.6959], ["O", "4i", 0.1227, 0, 0.448], ["O", "4i", 0.3315, 0, 0.909], ["O", "8j", 0.1135, 0.34, 0.3977], ["O", "8j", 0.1197, 0.1672, 0.7111]], "relaxed_in": "r²SCAN", "starting_structure": "a measured one from the Crystallography Open Database"}, "values": {"host_band_gap_eV": 5.13, "stable_charges": [1, 0], "further_charges_may_be_stable": true, "transition_levels": [{"charges": "+1/0", "above_valence_band_eV": null, "below_conduction_band_eV": null}]}, "ground_state": {"method": "r²SCAN", "program": "our DFT code", "energy_above_hull_meV_per_atom": 0, "magnetic_order": "none"}, "notes_on_the_results": {"notes": ["VASP then ran HSE06 on two of the defect's structures and on the perfect cell, with the atoms held. Those are the states that were stable in r²SCAN or might become so, and the hybrid hasn't tested any other charge. The valence-band top is the perfect cell's highest level, moved by r²SCAN's step from its k-point to the true top, and the gap of 5.1 eV is HSE06's by our DFT code. These values leave out spin–orbit coupling, which narrows the ground state's gap by 0.03 eV.", "As the Fermi level rises through the gap, the defect's charge goes from +1 to 0. (+1/0) isn't settled: at a charge of 0, the study in r²SCAN, with self-interaction taken out, traps its electron, and the hybrid binds it less than that study does, and by under 0.6 eV if at all, on a structure from that study. It isn't known whether the defect can turn negative.", "Counting from the valence-band top, the study from r²SCAN's energies, in the same gap, has (+1/0) at 4.62 eV. That study's energy at a charge of 0 isn't plain r²SCAN's, whose self-interaction tends to spread a carrier. The trapped electron's energy is taken from its orbital, as calculated in the same structure without that carrier. Not all of that study's levels are settled.", "At a charge of +1, it has 8 O at 2.62 to 2.94 Å, where Rb had 8 O at 2.68 to 3.10 Å.", "With self-interaction taken out, the study in r²SCAN traps an electron 0.51 eV from the conduction-band bottom, at a charge of 0. Methods can differ by half an eV or more on such a carrier, even on one structure.", "At a charge of −1 the extra electrons spread widely from each of the search's usual starting structures that settled in PBEsol, whose conduction band lies too low. So four distorted starting structures were relaxed again at a k-point where that band lies 0.08 eV higher. None gave a settled structure with those electrons localised in the gap. A DX centre isn't ruled out.", "These further numbers aren't settled. A state at a charge of 0 isn't counted, since a carrier is bound less than in r²SCAN with its self-interaction taken out. If it is counted, then by HSE06's own states, at +1 and 0, (+1/0) lies 0.15 eV below the conduction-band bottom.", "No starting structure put a second electron into the first one's distortion, so a state with two may lie lower than any here, which would deepen its level or add one."], "on_the_method": {"known_error": "Twenty donors' levels were 0.13 eV from measured ones on average, but the eight deeper than 0.1 eV were 0.3 off and the worst 1.2."}}, "run_times": {"this_property": ["Our DFT code, r²SCAN single point (20 atoms, 32 k-points): 14 s on 4 vCPUs (Intel Xeon 6975P-C).", "Our DFT code, HSE06 single point with band energies (20 atoms, 18 k-points, bands at 4 k-points): 80 s on 16 vCPUs (AMD EPYC).", "Our DFT code, r²SCAN single point with band energies (20 atoms, 75 k-points, bands at 4 k-points): 17 s on 4 vCPUs (Intel Xeon Platinum 8488C).", "Our DFT code, r²SCAN DFPT Γ-point phonons, permittivity and Born charges with their ground state (20 atoms, 32 k-points, further k-points of its own for the field's response): 31 s on 16 vCPUs (AMD EPYC).", "pydefect, finite-size charge corrections, 18 runs: 2 to 4 s each on 4 vCPUs (AMD EPYC), summing to 47 s.", "Its runs, timed or not, include those on the perfect crystal, and the semilocal search for the defect's structures."]}}